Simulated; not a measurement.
{"formula": "C14H18Br4GeN2", "space_group": "Cmce", "property": "orbital make-up of the electronic states", "method": {"name": "r²SCAN+rVV10, with Löwdin's projections of the states", "program": "our DFT code", "known_error": "In our tests on 61 crystals, our DFT code and VASP agreed within 0.05 eV on a centre and 1 point on a share nine times in ten, but another choice of orbitals often changes a share by 10 to 60% of itself, and typically moves a centre by 0.1 eV, or by 0.3 for an early metal's d and 0.7 for a metal's p."}, "notes": ["Our DFT code projects the states on free atoms' orbitals, made orthogonal by Löwdin's method, and our own script averages over energy, so counts and shares are approximate.", "A shell's centre is the mean energy of the middle 80% of its filled states, over all its element's atoms, and its marks are the means around their 10% and 90% points. Its count includes its share of the bonds, so a formally empty shell has one too.", "What a shell has below the lowest energy that is counted, as in the 2s bands of N, O and F, is left out, so its count can be short.", "Energies are from the valence-band top, and states are counted down to −12 eV, or −17 for Ge 4s. A shell may have gaps between its marks, so its centre is a mean and needn't be a level. Weight in a distant band can pull a mark far out, and the centre too.", "The shares of the highest filled and the lowest empty state are means over any states that are degenerate with them. Those within 0.3 eV can differ, since a flatter band nearby can outweigh that state.", "The rest of the states lies in shells that aren't named, such as most elements' outer s, or in no orbital, as between the atoms.", "These states are calculated without spin–orbit coupling, which would split Br 4p.", "The remaining notes are on the crystal's structure and ground state.", "In a crystal of molecules, the gap in r²SCAN+rVV10 was typically 35 to 45% narrower than by G₀W₀ in our tests."], "values": {"filled_shells": {"N 2p": {"electrons_per_atom": 3.3, "centre_eV": -5.2, "lower_mark_eV": -9.5, "upper_mark_eV": -1.7}, "H 1s": {"electrons_per_atom": 0.7, "centre_eV": -5.21, "lower_mark_eV": -9.3, "upper_mark_eV": -2.9}, "Ge 4s": {"electrons_per_atom": 1.2, "centre_eV": -9.15, "lower_mark_eV": -14.6, "upper_mark_eV": -5.9}, "Ge 4p": {"electrons_per_atom": 1.5, "centre_eV": -3.87, "lower_mark_eV": -6.8, "upper_mark_eV": -3.0}, "C 2p": {"electrons_per_atom": 2.8, "centre_eV": -4.83, "lower_mark_eV": -8.8, "upper_mark_eV": -1.5}, "Br 4p": {"electrons_per_atom": 5.4, "centre_eV": -1.38, "lower_mark_eV": -3.6, "upper_mark_eV": -0.5}}, "shares_within_0.3_eV_of_the_valence_band_top_percent": {"Br 4p": 97, "C 2p": 2}, "shares_within_0.3_eV_of_the_conduction_band_bottom_percent": {"Br 4p": 38, "Ge 4s": 37, "N 2p": 10, "C 2p": 3, "H 1s": 2, "the rest": 10}, "shares_of_the_highest_filled_state_percent": {"Br 4p": 98, "C 2p": 2}, "shares_of_the_lowest_empty_state_percent": {"Ge 4s": 37, "Br 4p": 37, "N 2p": 10, "H 1s": 3, "C 2p": 2, "the rest": 11}}, "structure": {"cell": {"a": 7.401, "b": 17.731, "c": 13.15}, "sites": [["N", "8f", 0, 0.0681, 0.1306], ["H", "8f", 0, 0.0239, 0.7728], ["H", "8f", 0, 0.0535, 0.3837], ["H", "8f", 0, 0.1653, 0.0445], ["H", "8f", 0, 0.1737, 0.4626], ["H", "8f", 0, 0.2101, 0.6103], ["H", "16g", 0.1175, 0.1989, 0.7261], ["H", "16g", 0.1181, 0.2454, 0.3951], ["Ge", "4a", 0, 0, 0], ["C", "8f", 0, 0.037, 0.2233], ["C", "8f", 0, 0.081, 0.3101], ["C", "8f", 0, 0.1435, 0.1214], ["C", "8f", 0, 0.1592, 0.3022], ["C", "8f", 0, 0.1913, 0.2046], ["C", "8f", 0, 0.2081, 0.3943], ["C", "8f", 0, 0.2252, 0.6904], ["Br", "16g", 0.2362, 0.0796, 0.9235]], "relaxed_in": "r²SCAN+rVV10", "starting_structure": "a measured one from the Crystallography Open Database"}, "ground_state": {"method": "r²SCAN+rVV10", "program": "our DFT code", "energy_above_hull_meV_per_atom": 136, "magnetic_order": "none"}, "run_times": {"this_property": ["Our DFT code, r²SCAN+rVV10 single point with density of states (78 atoms, 48 k-points, 320-point k-mesh for the density of states): 3.9 min on 16 vCPUs (Intel Xeon)."]}}